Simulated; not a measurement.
{"formula": "V2MoNi", "space_group": "P4/mmm", "property": "magnetic moments under pressure", "method": {"name": "r²SCAN, from cells of slightly less and more volume with the shape and atoms relaxed, at 0 K", "program": "dft", "known_error": "In our tests of r²SCAN on three strongly magnetic metals, the net moment's fall with pressure was within 12% of the measured one in two of them, but three times too small in YFe₂, and in 29 crystals whose d ln m/d ln V was 1 or more, another meta-GGA found no magnetic order in half, and typically differed by a factor of two in the rest."}, "notes": ["The remaining notes are on the crystal's structure and ground state.", "r²SCAN can give a metal moments that are too large, or that the real one lacks, and can choose the wrong order."], "values": {"log_moment_slope_with_log_volume": 2.88, "hydrostatic_bulk_modulus_GPa": 207}, "structure": {"cell": {"a": 4.148, "c": 3.081}, "sites": [["V", "2e", 0, 0.5, 0.5], ["Mo", "1a", 0, 0, 0], ["Ni", "1c", 0.5, 0.5, 0]], "relaxed_in": "r²SCAN", "starting_structure": "a calculated one from the Alexandria database"}, "ground_state": {"method": "r²SCAN", "program": "dft", "energy_above_hull_meV_per_atom": 79, "magnetic_order": "ferrimagnetic"}, "notes_on_the_results": {"notes": ["With 2% less and more volume (steps of 0.02 in ln V), and the shape and atoms relaxed, in the same magnetic order, the pressure changes by +4.32 and −3.95 GPa, which is a bulk modulus of 207 GPa. Each 1% of volume changes a by 0.36% and c by 0.27%.", "The integral of the spin density's size, which is 0.64 μB per atom, changes by −5.63% when squeezed and by +5.91% when stretched, so d ln m/d ln V is 2.88. The net moment changes by −0.059 and +0.057 μB per formula unit."]}, "run_times": {"this_property": ["r²SCAN relaxation in a fixed cell, 5 runs (4 atoms, 3,840 k-points, spin-polarised, 1 step): 12 to 14 s each on 16 vCPUs (Intel Xeon), summing to 66 s."]}}